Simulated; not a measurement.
{"material": "RhGa on CdS(0001)", "family": "metallic compounds on III–V and II–VI semiconductors", "design": {"semiconductor": "CdS", "face": "(0001)", "contact": "RhGa"}, "name": "RhGa on CdS(0001)", "semiconductor": "CdS", "semiconductor_face": "(0001)", "contact": "RhGa", "contact_structure": "relaxed from COD 1540930", "contact_space_group": "Pm-3m", "spin": "none, so any magnetic order is left out", "terminating_element": null, "segregated_element": null, "method": "Periodic cells of alternating semiconductor and contact, each with two interfaces and its own orientation of the contact, which takes the strain. The learned potential PET-MAD chose each cell's endings and arrangement. Our DFT code then relaxed all but the semiconductor's middle in r²SCAN (PAW, 480 eV). A barrier joins r²SCAN's Fermi level to the bulk's HSE06 band edges through the electrostatic potential in that middle, with spin–orbit coupling in the valence edge. It is the named face's, and the interface energy is the mean of that face's and the opposite one's. The interface energy is against the bulk semiconductor and the strained contact, whose strain energy is the learned potential's, at the chemical potentials given, which are in the middle of any range that is left free, and against the pure element for any added atoms. That with no reservoir has each cell at the potentials that favour it least, of those that the two crystals allow. A relaxation has settled once its forces are under 0.12 eV/Å and the next step promises under 0.03 eV, or once they are under 0.35 eV/Å and two steps have gained under 0.03 eV.", "check_against_measurements": {"summary": "This method failed its comparison with measurements on such contacts. Against 47 published barriers of cleanly laid contacts on III–V crystals, nearly all pure metals and two on an antimony-covered face, it was 0.30 eV off (root mean square), and 0.19 eV too low on average. The difference between two contacts on one crystal was 0.22 eV off, which is worse than the 0.17 eV of predicting none, though the difference between two semiconductors under one metal did beat that. These compounds, the ordered alloys and interface energies are unchecked. So these values are this method's, and aren't known to be a real contact's.", "properties": {}}, "notes": ["on this polar face the barrier is rough, as the potential's slope in the semiconductor's middle is followed in a straight line to the face", "every interface is clean and at 0 K; the search lets the outer 3 to 4 Å of each crystal mix, which for a reactive metal can take up most or all of the contact, as that may be only 11 Å thick", "the search is short and can miss the lowest arrangement, and the barriers have no image lowering or band bending", "the k-mesh is shifted to leave out the zone's centre, so states at a band's very edge aren't sampled; a negative barrier means that the Fermi level lies in the band, and its size is rough", "VASP supplied the band edges' small steps from the k-mesh to the true extrema, and the spin–orbit shift", "the search could add or remove outer atoms, so the element that meets the contact needn't be the one that usually ends this face", "the comparison with measurements above has no II–VI crystal; in a separate one, electron barriers on ZnS, ZnTe and CdTe were nearly 0.4 eV too low"], "caution": "Some of these results are doubtful; see the notes after them.", "electron_barrier_eV": 0.42, "hole_barrier_eV": 1.75, "hse06_band_gap_eV": 2.16, "interface_energy_J_per_m2": 0.88, "interface_energy_with_no_reservoir_J_per_m2": 1.29, "values_are": "means over the cells", "cells_without_a_result": 0, "barrier_standard_error_eV": 0.1, "barrier_standard_error_is": "from the 0.14 eV by which such a contact's cells usually scatter", "chemical_potentials_against_the_elements_eV": {"Cd": -0.81, "S": -0.81, "Rh": -0.73, "Ga": -0.73}, "cells": [{"contact_face": "(111)", "contact_strains_percent": [-1.8, -1.8], "area_angstrom2": 45.2, "formula": "Cd24Ga22Rh22S24", "electron_barrier_eV": 0.44, "hole_barrier_eV": 1.72, "interface_energy_J_per_m2": 0.89, "rough_electron_barrier_at_the_opposite_face_eV": 0.22, "k_mesh": [4, 4, 1], "largest_force_eV_per_angstrom": 0.055, "relaxation_settled": true, "thickest_mixed_layer_angstrom": 0.0, "contact_atoms": 44, "contact_atoms_over_3.6_angstrom_from_the_semiconductors": 32, "structure_from_the_learned_potential": {"lattice_angstrom": [[0.0, 7.223, 0.0], [-6.256, -3.612, 0.0], [0.603, 2.058, 40.645]], "species": ["Ga", "Ga", "Ga", "Rh", "Rh", "Rh", "Ga", "Ga", "Ga", "Rh", "Rh", "Ga", "S", "S", "S", "Cd", "Cd", "Cd", "S", "S", "S", "Cd", "Cd", "Cd", "S", "S", "S", "Cd", "Cd", "Cd", "S", "S", "S", "Cd", "Cd", "Cd", "S", "S", "S", "Cd", "Cd", "Cd", "S", "S", "S", "Cd", "Cd", "Cd", "S", "S", "S", "Cd", "Cd", "Cd", "S", "S", "S", "Cd", "Cd", "Cd", "Rh", "Rh", "Ga", "Ga", "Ga", "Rh", "Rh", "Rh", "Ga", "Ga", "Ga", "Rh", "Rh", "Rh", "Ga", "Ga", "Ga", "Rh", "Rh", "Rh", "Ga", "Ga", "Ga", "Rh", "Rh", "Rh", "Ga", "Ga", "Ga", "Rh", "Rh", "Rh"], "cartesian_positions_angstrom": [[-4.778, 2.744, -17.193], [-0.592, 2.768, -17.194], [-2.698, -0.85, -17.11], [-0.667, 5.201, -16.437], [-4.732, -2.06, -16.388], [-2.666, 1.517, -16.388], [-4.626, 0.261, -15.346], [-2.794, 3.875, -15.336], [-0.582, 0.481, -15.334], [-4.901, 2.629, -14.68], [-0.563, 2.927, -14.68], [-0.774, 5.262, -13.912], [-0.09, 2.443, -12.346], [-4.244, 2.468, -12.344], [-2.069, 6.009, -12.162], [-4.307, 0.08, -11.506], [-2.168, 3.536, -11.358], [-6.232, -3.5, -11.362], [-4.168, -0.002, -8.958], [-2.1, 3.604, -8.841], [-6.256, 3.628, -8.843], [-2.101, 6.029, -8.047], [-6.24, -1.18, -8.033], [-4.185, 2.382, -8.033], [-6.256, -1.204, -5.5], [-2.085, 6.019, -5.5], [-4.17, 2.408, -5.5], [-4.17, 0.0, -4.666], [0.0, 0.0, -4.666], [-2.085, 3.612, -4.666], [-4.17, 0.0, -2.112], [0.0, 0.0, -2.112], [-2.085, 3.612, -2.112], [-6.256, -1.204, -1.277], [-2.085, 6.019, -1.277], [-4.17, 2.408, -1.277], [-6.256, -1.204, 1.277], [-2.085, 6.019, 1.277], [-4.17, 2.408, 1.277], [-4.17, 0.0, 2.112], [0.0, 0.0, 2.112], [-2.085, 3.612, 2.112], [-4.17, 0.0, 4.666], [0.0, 0.0, 4.666], [-2.085, 3.612, 4.666], [-6.256, -1.204, 5.5], [-2.085, 6.019, 5.5], [-4.17, 2.408, 5.5], [-0.013, 2.411, 8.058], [-2.082, 5.993, 8.058], [-4.149, 2.412, 8.058], [-4.167, -0.006, 8.804], [-6.252, 3.604, 8.803], [-2.081, 3.605, 8.947], [-4.166, -0.001, 11.379], [-0.001, -0.001, 11.378], [-2.083, 3.609, 11.48], [-4.138, 4.794, 12.416], [-0.028, 4.796, 12.415], [-2.084, 1.24, 12.425], [-4.173, -0.01, 13.941], [0.004, 7.216, 13.94], [-2.084, 5.995, 14.589], [-0.018, 2.411, 14.588], [-4.152, 2.41, 14.591], [-2.083, 1.254, 15.577], [-4.12, 4.784, 15.58], [-0.045, 4.784, 15.58], [-2.082, 3.608, 16.314], [-4.168, -0.004, 16.419], [0.004, 7.219, 16.417], [-4.154, 2.411, 17.335], [-0.012, 2.41, 17.334], [-2.082, 6.005, 17.336], [-2.084, 1.203, 18.15], [-4.166, 4.813, 18.15], [0.001, 4.811, 18.15], [0.006, 7.218, 19.043], [-2.084, 3.616, 19.077], [-4.175, -0.006, 19.045], [-4.165, 2.407, 19.923], [-0.003, 2.406, 19.925], [-2.083, 6.017, 19.925], [-2.091, 1.199, 20.768], [-4.172, 4.818, 20.796], [0.009, 4.814, 20.796], [-0.004, 7.225, 21.662], [-2.081, 3.613, 21.695], [-4.169, -0.004, 21.695], [-4.161, 2.404, 22.511], [-0.011, 2.4, 22.51], [-2.083, 6.031, 22.51]]}, "structure_relaxed_in_r2scan": {"lattice_angstrom": [[0.0, 7.223, 0.0], [-6.256, -3.612, 0.0], [0.587, 2.071, 40.661]], "species": ["Ga", "Ga", "Ga", "Rh", "Rh", "Rh", "Ga", "Ga", "Ga", "Rh", "Rh", "Ga", "S", "S", "S", "Cd", "Cd", "Cd", "S", "S", "S", "Cd", "Cd", "Cd", "S", "S", "S", "Cd", "Cd", "Cd", "S", "S", "S", "Cd", "Cd", "Cd", "S", "S", "S", "Cd", "Cd", "Cd", "S", "S", "S", "Cd", "Cd", "Cd", "S", "S", "S", "Cd", "Cd", "Cd", "S", "S", "S", "Cd", "Cd", "Cd", "Rh", "Rh", "Ga", "Ga", "Ga", "Rh", "Rh", "Rh", "Ga", "Ga", "Ga", "Rh", "Rh", "Rh", "Ga", "Ga", "Ga", "Rh", "Rh", "Rh", "Ga", "Ga", "Ga", "Rh", "Rh", "Rh", "Ga", "Ga", "Ga", "Rh", "Rh", "Rh"], "cartesian_positions_angstrom": [[-4.768, 2.739, -17.202], [-0.585, 2.756, -17.202], [-2.678, -0.862, -17.123], [-0.643, 5.186, -16.473], [-4.718, -2.065, -16.413], [-2.655, 1.504, -16.411], [-4.606, 0.251, -15.363], [-2.79, 3.839, -15.331], [-0.55, 0.494, -15.326], [-4.896, 2.615, -14.696], [-0.546, 2.932, -14.695], [-0.818, 5.288, -13.98], [-0.117, 2.45, -12.335], [-4.265, 2.494, -12.335], [-2.064, 6.009, -12.16], [-4.305, 0.081, -11.544], [-2.181, 3.545, -11.35], [-6.245, -3.492, -11.349], [-4.182, 0.007, -8.965], [-2.112, 3.611, -8.82], [-6.268, 3.636, -8.819], [-2.12, 6.04, -8.059], [-6.246, -1.169, -8.045], [-4.195, 2.382, -8.045], [-6.256, -1.204, -5.5], [-2.085, 6.019, -5.5], [-4.17, 2.408, -5.5], [-4.17, 0.0, -4.666], [0.0, 0.0, -4.666], [-2.085, 3.612, -4.666], [-4.17, 0.0, -2.112], [0.0, 0.0, -2.112], [-2.085, 3.612, -2.112], [-6.256, -1.204, -1.277], [-2.085, 6.019, -1.277], [-4.17, 2.408, -1.277], [-6.256, -1.204, 1.277], [-2.085, 6.019, 1.277], [-4.17, 2.408, 1.277], [-4.17, 0.0, 2.112], [0.0, 0.0, 2.112], [-2.085, 3.612, 2.112], [-4.17, 0.0, 4.666], [0.0, 0.0, 4.666], [-2.085, 3.612, 4.666], [-6.256, -1.204, 5.5], [-2.085, 6.019, 5.5], [-4.17, 2.408, 5.5], [-0.014, 2.411, 8.047], [-2.077, 5.992, 8.047], [-4.146, 2.409, 8.047], [-4.163, -0.011, 8.83], [-6.246, 3.604, 8.831], [-2.08, 3.605, 8.969], [-4.167, -0.008, 11.376], [0.009, 0.003, 11.378], [-2.088, 3.613, 11.501], [-4.147, 4.803, 12.478], [-0.025, 4.797, 12.458], [-2.087, 1.235, 12.462], [-4.175, 0.017, 13.938], [-0.024, 7.215, 13.932], [-2.094, 6.009, 14.588], [0.002, 2.404, 14.593], [-4.171, 2.415, 14.589], [-2.073, 1.259, 15.58], [-4.113, 4.777, 15.578], [-0.047, 4.774, 15.581], [-2.084, 3.608, 16.298], [-4.162, -0.008, 16.403], [0.01, 7.215, 16.398], [-4.153, 2.41, 17.333], [-0.019, 2.414, 17.336], [-2.081, 6.004, 17.334], [-2.082, 1.202, 18.143], [-4.167, 4.812, 18.142], [0.004, 4.81, 18.144], [0.006, 7.216, 19.038], [-2.083, 3.62, 19.094], [-4.176, -0.006, 19.041], [-4.166, 2.407, 19.922], [-0.005, 2.409, 19.926], [-2.087, 6.018, 19.924], [-2.097, 1.196, 20.764], [-4.177, 4.82, 20.801], [0.01, 4.821, 20.805], [-0.007, 7.23, 21.656], [-2.086, 3.617, 21.702], [-4.177, -0.003, 21.699], [-4.161, 2.405, 22.516], [-0.015, 2.405, 22.511], [-2.089, 6.032, 22.511]]}}, {"contact_face": "(100)", "contact_strains_percent": [2.1, -1.8], "area_angstrom2": 90.4, "formula": "Cd42Ga46Rh40S48", "electron_barrier_eV": 0.39, "hole_barrier_eV": 1.77, "interface_energy_J_per_m2": 0.87, "rough_electron_barrier_at_the_opposite_face_eV": 0.53, "k_mesh": [4, 4, 1], "largest_force_eV_per_angstrom": 0.036, "relaxation_settled": true, "thickest_mixed_layer_angstrom": 0.0, "contact_atoms": 86, "contact_atoms_over_3.6_angstrom_from_the_semiconductors": 62, "structure_from_the_learned_potential": {"lattice_angstrom": [[-8.341, 0.0, 0.0], [2.085, -10.835, 0.0], [3.153, -0.872, 39.726]], "species": ["Ga", "Ga", "Ga", "Ga", "Ga", "Ga", "Ga", "Ga", "Ga", "Ga", "Rh", "Rh", "Rh", "Rh", "Rh", "Rh", "Rh", "Rh", "Rh", "Rh", "Ga", "Ga", "Ga", "Ga", "Ga", "Ga", "Ga", "Cd", "S", "S", "S", "S", "S", "S", "Cd", "Cd", "Cd", "Cd", "Cd", "S", "S", "S", "S", "S", "S", "Cd", "Cd", "Cd", "Cd", "Cd", "Cd", "S", "S", "S", "S", "S", "S", "Cd", "Cd", "Cd", "Cd", "Cd", "Cd", "S", "S", "S", "S", "S", "S", "Cd", "Cd", "Cd", "Cd", "Cd", "Cd", "S", "S", "S", "S", "S", "S", "Cd", "Cd", "Cd", "Cd", "Cd", "Cd", "S", "S", "S", "S", "S", "S", "Cd", "Cd", "Cd", "Cd", "Cd", "Cd", "S", "S", "S", "S", "S", "S", "Cd", "Cd", "Cd", "Cd", "Cd", "Cd", "S", "S", "S", "S", "S", "S", "Ga", "Ga", "Ga", "Ga", "Ga", "Ga", "Ga", "Ga", "Ga", "Rh", "Rh", "Rh", "Rh", "Rh", "Rh", "Rh", "Rh", "Rh", "Rh", "Ga", "Ga", "Ga", "Ga", "Ga", "Ga", "Ga", "Ga", "Ga", "Ga", "Rh", "Rh", "Rh", "Rh", "Rh", "Rh", "Rh", "Rh", "Rh", "Rh", "Ga", "Ga", "Ga", "Ga", "Ga", "Ga", "Ga", "Ga", "Ga", "Ga", "Rh", "Rh", "Rh", "Rh", "Rh", "Rh", "Rh", "Rh", "Rh", "Rh"], "cartesian_positions_angstrom": [[-6.26, -5.508, -17.592], [-6.274, -9.868, -17.482], [-4.179, -3.313, -17.479], [-2.058, -9.859, -17.478], [0.002, -7.72, -17.513], [0.009, -3.332, -17.457], [-6.253, -1.208, -17.446], [-2.082, -1.17, -17.424], [-2.073, -5.502, -17.447], [-4.152, -7.721, -17.417], [-4.209, -5.466, -16.193], [-2.027, -7.719, -16.153], [0.04, -5.498, -16.12], [-6.284, -7.685, -16.113], [-4.181, -9.948, -16.033], [-2.091, -3.286, -15.988], [0.017, -9.925, -15.906], [-6.249, -3.301, -15.865], [-4.175, -1.189, -15.793], [0.008, -1.203, -15.786], [-6.198, -5.6, -14.752], [-2.2, -9.652, -14.564], [-6.143, -9.649, -14.534], [-4.062, -3.618, -14.492], [-0.088, -3.52, -14.492], [-2.086, -1.175, -14.4], [-6.254, -1.175, -14.39], [-0.075, -7.472, -14.066], [-2.059, -8.534, -12.491], [-6.322, -8.59, -12.444], [0.002, -4.596, -12.438], [-4.189, -4.68, -12.304], [-2.099, -1.223, -12.083], [-6.239, -1.137, -12.076], [-4.204, -7.321, -11.639], [-6.303, -3.603, -11.302], [-2.05, -3.696, -11.274], [-2.038, -10.743, -11.228], [2.047, -10.795, -11.215], [-0.003, -7.225, -9.109], [-4.175, -7.251, -9.063], [-6.274, -3.635, -8.804], [-2.08, -3.646, -8.787], [-2.087, -10.791, -8.751], [-6.256, -10.802, -8.739], [-6.35, -8.294, -8.068], [-2.0, -8.286, -8.065], [-4.183, -4.897, -8.06], [-0.001, -4.988, -8.042], [-2.091, -1.223, -8.025], [-6.253, -1.221, -8.024], [-6.256, -8.427, -5.5], [0.0, -4.816, -5.5], [-2.085, -8.427, -5.5], [-4.17, -4.816, -5.5], [-6.256, -1.204, -5.5], [-2.085, -1.204, -5.5], [-4.17, -7.223, -4.666], [-6.256, -3.612, -4.666], [0.0, -7.223, -4.666], [-2.085, -3.612, -4.666], [-2.085, -10.835, -4.666], [0.0, 0.0, -4.666], [-4.17, -7.223, -2.112], [-6.256, -3.612, -2.112], [0.0, -7.223, -2.112], [-2.085, -3.612, -2.112], [-2.085, -10.835, -2.112], [0.0, 0.0, -2.112], [-6.256, -8.427, -1.277], [0.0, -4.816, -1.277], [-2.085, -8.427, -1.277], [-4.17, -4.816, -1.277], [-6.256, -1.204, -1.277], [-2.085, -1.204, -1.277], [-6.256, -8.427, 1.277], [0.0, -4.816, 1.277], [-2.085, -8.427, 1.277], [-4.17, -4.816, 1.277], [-6.256, -1.204, 1.277], [-2.085, -1.204, 1.277], [-4.17, -7.223, 2.112], [-6.256, -3.612, 2.112], [0.0, -7.223, 2.112], [-2.085, -3.612, 2.112], [-2.085, -10.835, 2.112], [0.0, 0.0, 2.112], [-4.17, -7.223, 4.666], [-6.256, -3.612, 4.666], [0.0, -7.223, 4.666], [-2.085, -3.612, 4.666], [-2.085, -10.835, 4.666], [0.0, 0.0, 4.666], [-6.256, -8.427, 5.5], [0.0, -4.816, 5.5], [-2.085, -8.427, 5.5], [-4.17, -4.816, 5.5], [-6.256, -1.204, 5.5], [-2.085, -1.204, 5.5], [-2.123, -1.227, 8.025], [-6.268, -1.183, 8.049], [-2.092, -8.412, 8.05], [-6.263, -8.462, 8.047], [0.044, -4.83, 8.067], [-4.144, -4.857, 8.105], [-2.107, -10.826, 8.835], [-0.055, -0.033, 8.843], [-6.217, -3.598, 8.859], [-2.034, -3.63, 8.871], [0.019, -7.255, 8.863], [-4.193, -7.274, 8.914], [-2.087, -3.166, 11.373], [-1.66, -10.638, 11.37], [-0.06, -0.117, 11.388], [-6.176, -3.153, 11.39], [-0.244, -7.129, 11.387], [-4.392, -7.604, 11.459], [-1.994, -1.058, 12.517], [-5.696, -9.11, 12.779], [-7.317, -1.921, 13.059], [-0.905, -8.69, 13.08], [1.05, -6.43, 13.171], [-1.13, -4.154, 13.183], [-5.164, -4.097, 13.2], [-3.235, -6.564, 13.204], [-2.99, -10.822, 13.267], [-7.374, -4.267, 14.625], [-1.1, -6.348, 14.643], [-0.965, -2.058, 14.668], [-5.061, -10.697, 14.669], [1.111, -8.515, 14.664], [-3.179, -4.341, 14.682], [-2.971, -8.6, 14.68], [-5.278, -6.282, 14.693], [-0.926, -10.761, 14.716], [-5.256, -2.068, 14.763], [-3.095, -2.101, 16.067], [-5.139, -8.534, 16.083], [1.142, -10.723, 16.102], [-0.977, -8.573, 16.161], [-1.06, -4.204, 16.17], [-7.287, -2.069, 16.189], [1.016, -6.397, 16.169], [-3.14, -6.428, 16.173], [-5.23, -4.203, 16.197], [-3.044, -10.741, 16.205], [-0.992, -10.742, 17.72], [-1.035, -6.393, 17.672], [-3.107, -8.576, 17.693], [-5.176, -10.743, 17.702], [-1.026, -2.062, 17.718], [-3.11, -4.217, 17.721], [-5.198, -6.392, 17.684], [1.089, -8.573, 17.66], [-5.174, -2.063, 17.763], [-7.291, -4.224, 17.708], [1.079, -10.73, 19.194], [1.062, -6.392, 19.181], [-1.008, -8.573, 19.177], [-3.086, -10.738, 19.212], [-7.274, -2.064, 19.218], [-1.023, -4.221, 19.215], [-3.108, -6.392, 19.178], [-5.183, -8.567, 19.181], [-3.095, -2.053, 19.22], [-5.196, -4.222, 19.215], [-1.006, -10.732, 20.706], [-1.007, -6.402, 20.62], [-3.089, -8.569, 20.651], [-5.185, -10.739, 20.701], [-1.01, -2.053, 20.757], [-3.106, -4.211, 20.729], [-5.2, -6.388, 20.644], [1.064, -8.555, 20.616], [-5.191, -2.06, 20.774], [-7.276, -4.218, 20.711]]}, "structure_relaxed_in_r2scan": {"lattice_angstrom": [[-8.341, 0.0, 0.0], [2.085, -10.835, 0.0], [3.15, -0.872, 39.71]], "species": ["Ga", "Ga", "Ga", "Ga", "Ga", "Ga", "Ga", "Ga", "Ga", "Ga", "Rh", "Rh", "Rh", "Rh", "Rh", "Rh", "Rh", "Rh", "Rh", "Rh", "Ga", "Ga", "Ga", "Ga", "Ga", "Ga", "Ga", "Cd", "S", "S", "S", "S", "S", "S", "Cd", "Cd", "Cd", "Cd", "Cd", "S", "S", "S", "S", "S", "S", "Cd", "Cd", "Cd", "Cd", "Cd", "Cd", "S", "S", "S", "S", "S", "S", "Cd", "Cd", "Cd", "Cd", "Cd", "Cd", "S", "S", "S", "S", "S", "S", "Cd", "Cd", "Cd", "Cd", "Cd", "Cd", "S", "S", "S", "S", "S", "S", "Cd", "Cd", "Cd", "Cd", "Cd", "Cd", "S", "S", "S", "S", "S", "S", "Cd", "Cd", "Cd", "Cd", "Cd", "Cd", "S", "S", "S", "S", "S", "S", "Cd", "Cd", "Cd", "Cd", "Cd", "Cd", "S", "S", "S", "S", "S", "S", "Ga", "Ga", "Ga", "Ga", "Ga", "Ga", "Ga", "Ga", "Ga", "Rh", "Rh", "Rh", "Rh", "Rh", "Rh", "Rh", "Rh", "Rh", "Rh", "Ga", "Ga", "Ga", "Ga", "Ga", "Ga", "Ga", "Ga", "Ga", "Ga", "Rh", "Rh", "Rh", "Rh", "Rh", "Rh", "Rh", "Rh", "Rh", "Rh", "Ga", "Ga", "Ga", "Ga", "Ga", "Ga", "Ga", "Ga", "Ga", "Ga", "Rh", "Rh", "Rh", "Rh", "Rh", "Rh", "Rh", "Rh", "Rh", "Rh"], "cartesian_positions_angstrom": [[-6.257, -5.499, -17.596], [-6.266, -9.883, -17.469], [-4.172, -3.325, -17.476], [-2.062, -9.868, -17.473], [0.012, -7.728, -17.492], [0.007, -3.338, -17.45], [-6.253, -1.2, -17.445], [-2.081, -1.17, -17.417], [-2.07, -5.488, -17.433], [-4.151, -7.736, -17.41], [-4.208, -5.481, -16.191], [-2.026, -7.716, -16.16], [0.052, -5.512, -16.119], [-6.27, -7.683, -16.11], [-4.173, -9.963, -16.02], [-2.091, -3.27, -15.972], [0.017, -9.921, -15.906], [-6.244, -3.301, -15.889], [-4.174, -1.195, -15.818], [0.01, -1.208, -15.805], [-6.188, -5.611, -14.762], [-2.202, -9.617, -14.559], [-6.144, -9.633, -14.545], [-4.064, -3.64, -14.502], [-0.083, -3.55, -14.505], [-2.085, -1.16, -14.416], [-6.248, -1.193, -14.404], [-0.108, -7.452, -14.075], [-2.071, -8.559, -12.462], [-6.327, -8.598, -12.457], [0.0, -4.566, -12.427], [-4.18, -4.661, -12.306], [-2.102, -1.222, -12.102], [-6.24, -1.142, -12.093], [-4.202, -7.309, -11.694], [-6.295, -3.604, -11.3], [-2.052, -3.687, -11.27], [-2.041, -10.759, -11.23], [2.047, -10.8, -11.233], [-0.004, -7.223, -9.1], [-4.18, -7.247, -9.083], [-6.271, -3.631, -8.804], [-2.08, -3.639, -8.782], [-2.088, -10.793, -8.753], [-6.257, -10.802, -8.755], [-6.337, -8.296, -8.077], [-2.016, -8.287, -8.076], [-4.182, -4.902, -8.065], [0.001, -4.976, -8.048], [-2.088, -1.215, -8.025], [-6.256, -1.215, -8.025], [-6.256, -8.427, -5.5], [0.0, -4.816, -5.5], [-2.085, -8.427, -5.5], [-4.17, -4.816, -5.5], [-6.256, -1.204, -5.5], [-2.085, -1.204, -5.5], [-4.17, -7.223, -4.666], [-6.256, -3.612, -4.666], [0.0, -7.223, -4.666], [-2.085, -3.612, -4.666], [-2.085, -10.835, -4.666], [0.0, 0.0, -4.666], [-4.17, -7.223, -2.112], [-6.256, -3.612, -2.112], [0.0, -7.223, -2.112], [-2.085, -3.612, -2.112], [-2.085, -10.835, -2.112], [0.0, 0.0, -2.112], [-6.256, -8.427, -1.277], [0.0, -4.816, -1.277], [-2.085, -8.427, -1.277], [-4.17, -4.816, -1.277], [-6.256, -1.204, -1.277], [-2.085, -1.204, -1.277], [-6.256, -8.427, 1.277], [0.0, -4.816, 1.277], [-2.085, -8.427, 1.277], [-4.17, -4.816, 1.277], [-6.256, -1.204, 1.277], [-2.085, -1.204, 1.277], [-4.17, -7.223, 2.112], [-6.256, -3.612, 2.112], [0.0, -7.223, 2.112], [-2.085, -3.612, 2.112], [-2.085, -10.835, 2.112], [0.0, 0.0, 2.112], [-4.17, -7.223, 4.666], [-6.256, -3.612, 4.666], [0.0, -7.223, 4.666], [-2.085, -3.612, 4.666], [-2.085, -10.835, 4.666], [0.0, 0.0, 4.666], [-6.256, -8.427, 5.5], [0.0, -4.816, 5.5], [-2.085, -8.427, 5.5], [-4.17, -4.816, 5.5], [-6.256, -1.204, 5.5], [-2.085, -1.204, 5.5], [-2.123, -1.223, 8.024], [-6.272, -1.192, 8.044], [-2.093, -8.42, 8.042], [-6.259, -8.468, 8.039], [0.044, -4.829, 8.059], [-4.139, -4.852, 8.096], [-2.113, -10.835, 8.854], [-0.05, -0.038, 8.865], [-6.217, -3.608, 8.868], [-2.029, -3.626, 8.883], [0.02, -7.26, 8.848], [-4.192, -7.27, 8.91], [-2.096, -3.171, 11.388], [-1.675, -10.615, 11.385], [-0.077, -0.135, 11.416], [-6.168, -3.15, 11.394], [-0.196, -7.147, 11.381], [-4.362, -7.653, 11.442], [-2.024, -1.061, 12.544], [-5.674, -9.123, 12.79], [-7.309, -1.942, 13.084], [-0.909, -8.671, 13.083], [1.06, -6.414, 13.188], [-1.147, -4.147, 13.219], [-5.154, -4.079, 13.221], [-3.267, -6.597, 13.232], [-2.996, -10.819, 13.282], [-7.364, -4.26, 14.635], [-1.096, -6.348, 14.635], [-0.956, -2.062, 14.678], [-5.061, -10.708, 14.675], [1.105, -8.507, 14.654], [-3.176, -4.336, 14.705], [-2.977, -8.595, 14.709], [-5.277, -6.275, 14.707], [-0.934, -10.749, 14.71], [-5.252, -2.071, 14.78], [-3.087, -2.087, 16.054], [-5.147, -8.532, 16.069], [1.14, -10.71, 16.076], [-0.976, -8.572, 16.15], [-1.054, -4.213, 16.162], [-7.286, -2.064, 16.186], [1.013, -6.393, 16.155], [-3.133, -6.418, 16.17], [-5.234, -4.21, 16.198], [-3.048, -10.736, 16.201], [-0.998, -10.732, 17.716], [-1.026, -6.396, 17.666], [-3.116, -8.562, 17.707], [-5.188, -10.738, 17.697], [-1.031, -2.06, 17.725], [-3.103, -4.214, 17.72], [-5.195, -6.39, 17.687], [1.086, -8.567, 17.651], [-5.176, -2.063, 17.776], [-7.288, -4.222, 17.71], [1.078, -10.724, 19.191], [1.062, -6.396, 19.173], [-1.01, -8.571, 19.175], [-3.093, -10.73, 19.206], [-7.277, -2.057, 19.211], [-1.024, -4.224, 19.206], [-3.11, -6.39, 19.172], [-5.185, -8.566, 19.179], [-3.098, -2.048, 19.214], [-5.194, -4.229, 19.21], [-1.011, -10.734, 20.698], [-1.009, -6.403, 20.612], [-3.091, -8.57, 20.663], [-5.183, -10.738, 20.703], [-1.006, -2.055, 20.76], [-3.104, -4.199, 20.724], [-5.203, -6.389, 20.641], [1.066, -8.553, 20.613], [-5.197, -2.067, 20.775], [-7.276, -4.219, 20.708]]}}], "notes_on_the_results": {"notes": ["in cell 2 the two interfaces together are rich in the semiconductor's anions, as the search could choose among a face's endings and add atoms; a real contact with fewer to draw on could have another barrier", "the search could add or remove atoms at the chemical potentials given, as if from a reservoir, and the interface energy includes what that gained; had the two crystals been their only source, with pure elements left over, the same cells would give 1.29 J/m², or less if those elements reacted in turn", "the calculated gap is 0.2 to 0.4 eV narrower than the measured one"]}, "run_times": ["structure search with the learned potential PET-MAD, 2 runs (92 to 176 atoms): 683 to 986 s each on 16 vCPUs (AMD EPYC).", "r²SCAN relaxation in our DFT code, 2 runs (92 to 176 atoms): 57 to 241 s each on 16 vCPUs (AMD EPYC).", "r²SCAN single point in our DFT code (92 atoms): 547 s on 16 vCPUs (AMD EPYC).", "r²SCAN single point in our DFT code (176 atoms): 271 s on 60 vCPUs (AMD EPYC)."]}